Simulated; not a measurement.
{"formula": "CsMgGaBr4", "space_group": "P2_1/m", "property": "refractive index and optical absorption", "method": {"name": "r²SCAN+rVV10 by independent particles, moved to HSE06's gap, without excitons, local fields, phonons or spin–orbit coupling", "program": "dft", "known_error": "In our tests on 54 crystals with direct gaps over 1.2 eV, it missed the refractive index measured below the gap by 3% on average, while Abbe numbers were about a quarter too high, and absorption near the edge was often only half the measured."}, "notes": ["The onsets share the error of HSE06's gap. In our tests on 31 oxides and halides of Zn, Cd, Ga, In, Ge, Sn or Sb, HSE06's gap was nearly always narrower than the measured one, by 0.55 eV on average.", "Coordinates of k are in the reciprocal axes of the conventional cell.", "The remaining notes are on the crystal's structure and ground state.", "The gap of a halide in r²SCAN+rVV10 is typically 25 to 35% too narrow, by our tests."], "caution": "The crystal's structure or ground state is in some doubt; see the notes after the results.", "values": {"refractive_index_at_long_wavelengths": 1.88, "electronic_permittivity": 3.53, "refractive_index_at_589_nm": 1.94, "refractive_index_at_589_nm_by_polarisation": {"along b": 1.9, "at 39° from c": 1.94, "at 14° from a": 1.99}, "birefringence_at_long_wavelengths": 0.066, "birefringence_at_589_nm": 0.089, "abbe_number": 19, "onset_of_direct_absorption_at_1_per_μm_eV": 3.92, "onset_above_band_gap_eV": 0.01, "onset_of_direct_absorption_at_10_per_μm_eV": 4.18, "direct_absorption_at_589_nm_per_μm": 0, "efficiency_of_an_ideal_solar_cell_0.5_μm_thick_by_direct_absorption_percent": 0.1}, "structure": {"cell": {"a": 6.316, "b": 7.592, "c": 10.781, "beta": 114.34}, "sites": [["Cs", "2e", 0.1845, 0.25, 0.4156], ["Mg", "2e", 0.6908, 0.25, 0.805], ["Ga", "2e", 0.3797, 0.25, 1.0309], ["Br", "2e", 0.8485, 0.25, 0.6306], ["Br", "2e", 0.9347, 0.25, 0.0543], ["Br", "4f", 0.5669, 0.0156, 0.2541]], "relaxed_in": "r²SCAN+rVV10", "starting_structure": "a calculated one from the Alexandria database"}, "ground_state": {"method": "r²SCAN+rVV10", "program": "dft", "energy_above_hull_meV_per_atom": 109, "magnetic_order": "none"}, "notes_on_the_results": {"notes": ["Every transition is moved up by 0.48 eV, which makes the least direct gap 3.92 eV, as in HSE06. That is also its band gap, to within 0.02 eV.", "The transition across r²SCAN+rVV10's least direct gap, at a point near k = (0.5, 0.19, 0), is allowed: its Kane energy 2|p|²/m is 1.45 eV, as a mean over polarisations.", "Some polarisation reaches 1 per μm at 3.92 eV, and at 4.59 eV all of them do, a spread of 0.67 eV. The first polarisation lies along a and the last nearly perpendicular to the ab plane, 87° apart.", "Up to 11 eV, the mean ε₂, smoothed by 0.1 eV, has 5 peaks, of which the lowest in energy and the most prominent are 1.9 at 4.5 eV, 3.8 at 6.4 eV, 3.7 at 7.1 eV and 3.9 at 8.4 eV.", "The remaining notes are on the crystal's structure and ground state.", "The crystal's relaxation moved far from the starting structure."]}, "run_times": {"this_property": ["HSE06 single point with band energies (14 atoms, 12 k-points, bands at 6 k-points): 25 s on 16 vCPUs (Intel Xeon).", "r²SCAN+rVV10 single point with independent-particle optics (14 atoms, 36 k-points, 141 bands, k·p interpolation between the k-points): 38 s on 4 vCPUs (AMD EPYC).", "r²SCAN+rVV10 single point with independent-particle optics (14 atoms, 36 k-points, 1 k-point for the optics, 33 empty bands): 18 s on 4 vCPUs (AMD EPYC).", "Together these used 10 vCPU-minutes."]}}